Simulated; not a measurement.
{"formula": "SrMg2(PO4)2", "space_group": "P-3", "property": "dielectric response", "method": {"name": "r²SCAN perturbation theory, at 0 K", "program": "dft", "known_error": "In our tests against measurements, in r²SCAN, electronic permittivities of main-group and closed-shell compounds were typically 4% too high (65 crystals), and static ones under 20 were 4% off (85, mostly measured at room temperature)."}, "notes": ["The indices and the reflectance, at normal incidence, hold well below the gap and above the vibrations, and the polarisability is by Clausius and Mossotti's relation. A single permittivity is a mean over directions, and the single index and the reflectance follow from the mean electronic permittivity. The principal indices are listed lowest first, and the birefringence is their spread.", "Tensors have x along a and y in the plane of a and b, and a Born tensor is that of the atom at its site's listed position, with a row for each direction of the field. An element's sites are numbered in the structure's order.", "The listed frequencies are harmonic, at Γ and transverse, with each degenerate set given once. Stability away from Γ wasn't calculated.", "The remaining notes are on the crystal's structure and ground state.", "The gap in r²SCAN is typically 20 to 30% too narrow, by our tests."], "values": {"static_permittivity": 6.99, "electronic_permittivity": 2.35, "ionic_permittivity": 4.64, "refractive_index": 1.53, "principal_refractive_indices": [1.533, 1.533, 1.536], "birefringence": 0.003, "reflectance_below_the_gap": 0.044, "electronic_polarisability_Å3_per_formula_unit": 13.8, "static_permittivity_tensor": [[7.99, 0, 0], [0, 7.99, 0], [0, 0, 4.99]], "electronic_permittivity_tensor": [[2.35, 0, 0], [0, 2.35, 0], [0, 0, 2.36]], "born_charges_e": [{"site": "Sr", "mean": 2.5, "tensor": [[2.51, 0.11, 0], [-0.11, 2.51, 0], [0, 0, 2.48]]}, {"site": "Mg", "mean": 1.99, "tensor": [[1.98, -0.06, 0], [0.06, 1.98, 0], [0, 0, 2.03]]}, {"site": "P", "mean": 3.27, "tensor": [[3.23, -0.06, 0], [0.06, 3.23, 0], [0, 0, 3.34]]}, {"site": "O1", "mean": -1.58, "tensor": [[-1.08, 0.02, 0], [-0.02, -1.08, 0], [0, 0, -2.59]]}, {"site": "O2", "mean": -1.64, "tensor": [[-1.71, -0.45, 0.08], [-0.48, -1.88, 0.41], [0.05, 0.4, -1.34]]}], "infrared_active_frequencies_cm-1": [80, 140, 153, 250, 348, 453, 470, 588, 612, 970, 999, 1177], "permittivity_that_each_adds": [1.92, 0.82, 0.49, 0.0, 0.47, 0.19, 0.13, 0.12, 0.08, 0.01, 0.29, 0.11], "other_optical_frequencies_cm-1": [87, 168, 181, 311, 360, 361, 482, 591, 691, 974, 1010, 1192], "highest_polar_longitudinal_frequency_cm-1": 1262}, "structure": {"cell": {"a": 5.234, "c": 7.845}, "sites": [["Sr", "1a", 0, 0, 0], ["Mg", "2d", "1/3", "2/3", 0.3038], ["P", "2d", "1/3", "2/3", 0.7367], ["O", "2d", "1/3", "2/3", 0.5442], ["O", "6g", 0.0373, 0.4122, 0.8051]], "relaxed_in": "r²SCAN", "starting_structure": "a calculated one, made by putting other elements into a structure from the Materials Project or the Crystallography Open Database and relaxing it with the learned potential PET-OMat"}, "ground_state": {"method": "r²SCAN", "program": "dft", "energy_above_hull_meV_per_atom": 24, "magnetic_order": "none"}, "notes_on_the_results": {"notes": ["Of the 4.64 that the ions add to the mean permittivity, 1.92 comes from the vibration at 80 cm⁻¹ (kinetic energy 76% O and 16% Sr), 0.82 from that at 140 cm⁻¹ (56% Sr and 32% O) and 0.49 from that at 153 cm⁻¹ (56% Sr and 39% O). The polar vibrations' mean frequency, weighted by what each adds and taken over inverse squares, is 112 cm⁻¹.", "The lowest optical vibration's kinetic energy is 76% O and 16% Sr, and the highest one's 64% O and 36% P.", "The structure's symmetry forbids piezoelectricity."]}, "run_times": {"this_property": ["r²SCAN DFPT Γ-point phonons, permittivity and Born charges with their ground state (13 atoms, 48 k-points, further k-points of its own for the field's response): 16 s on 16 vCPUs (AMD EPYC)."]}}